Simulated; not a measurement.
{"formula": "CoSb3", "space_group": "Im-3", "property": "the optical frequencies, with the atoms that move in each", "method": {"name": "lattice dynamics at Γ, starting from the crystal as relaxed in r²SCAN", "program": "our DFT code", "run_in": "r²SCAN", "as_run": ["Our DFT code calculated the vibrations at Γ by perturbation theory in r²SCAN, for the relaxed crystal."], "in_general": "The harmonic frequencies at the zone centre of the primitive cell are calculated in the ground state's own method and magnetic order, for a metal or an insulator. They leave out the longitudinal shift, anharmonicity and the rest of the zone, so they can't show that a crystal is stable. Against 15 or more crystals' measurements, r²SCAN's and HSE06's highest frequency was typically 2 or 3% off, more if soft. Our DFT code gives the force constants, or VASP the forces on displaced atoms, from which our own scripts take them. The scripts impose the crystal's symmetry and the acoustic sum rule, and find the modes."}, "notes": ["Our DFT code calculated the vibrations at Γ by perturbation theory in r²SCAN, for the relaxed crystal."], "structure": {"cell": {"a": 9.056}, "sites": [["Co", "8c", 0.25, 0.25, 0.25], ["Sb", "24g", 0, 0.1586, 0.334]], "relaxed_in": "r²SCAN", "starting_structure": "a measured one from the Crystallography Open Database"}, "values": {"lowest_optical_vibration_at_Γ_in_cm⁻¹": 82, "highest_vibration_at_Γ_without_the_longitudinal_shift_in_cm⁻¹": 268}, "notes_on_the_results": {"notes": ["Optical vibrations at Γ in cm⁻¹, each with the element that has the largest share of its kinetic energy: 82 (×3, 99% Sb), 87 (×3, 100% Sb), 112 (×3, 100% Sb), 116 (80% Sb), 122 (×3, 91% Sb), 134 (×2, 81% Sb), 134 (×2, 100% Sb), 145 (×3, 96% Sb), 151 (×3, 100% Sb), 152 (100% Sb), 176 (×3, 90% Sb), 179 (×3, 100% Sb), 179 (100% Sb), 186 (×2, 100% Sb), 243 (×3, 87% Co), 248 (80% Co), 252 (×3, 89% Co), 260 (×2, 81% Co), 268 (×3, 86% Co). In a polar crystal these are the transverse frequencies.", "Each element's frequency in cm⁻¹, if one of its atoms moved in every primitive cell, all in step, with the other atoms held, as a root mean square over sites and directions: Co 240 and Sb 144. The root mean square of all the frequencies at Γ, with the three acoustic ones as zero, is 173 cm⁻¹."]}, "run_times": {"this_calculation": ["Our DFT code, r²SCAN DFPT Γ-point phonons with their ground state (16 atoms, 5×5×5 k-mesh): 17 min on 16 vCPUs (AMD EPYC)."]}}